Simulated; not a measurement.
{"formula": "Ga2VBr2Cl6", "space_group": "P-3", "property": "one free layer's structure and bands, and the energy to peel it off the crystal", "method": {"name": "r²SCAN+U+rVV10 (U = 1 eV on V), with HSE06 for the gap that is marked so", "program": "dft", "known_error": "Layers with moments or a Hubbard U are all but untested against measurement, and in our tests of r²SCAN+rVV10 on others its exfoliation energies lay within the wide scatter of measurements for three crystals and 35% under the one measurement for a fourth, the gaps of 11 monolayers were on average a fifth narrower than tunnelling spectra give on a substrate (which itself narrows them), and the ionisation energies of three dichalcogenides were within 0.15 eV of the usual values on a substrate, so that with the narrow gaps their affinities came out 0.4 to 0.6 eV too large, while wide-gap BN's ionisation energy was 1.5 eV too small. Those tests were all without HSE06."}, "notes": ["The gap is called direct or indirect in the zone of the layer's magnetic cell.", "The layer's gap and levels depend on the Hubbard U, and on the program: in our tests on three such layers, two programs' gaps differed by 0.03 to 0.5 eV.", "The layer's values leave out spin–orbit coupling.", "The free layer keeps the order of spins that it has within the crystal, and no other was tried.", "The shortest contact between the crystal's layers is Br–Br.", "The layer was relaxed with about 14 Å of vacuum between its images, keeping its symmetry, and wasn't tested for distortions or unstable vibrations. Its cell is converged to about 0.3% by its stress, with any steps made between relaxations in fixed cells.", "The space group and the ground state are the bulk crystal's, as are the sizes of the errors in the later notes, though their warnings about the method hold for the layer too.", "The remaining notes are on the crystal's structure and ground state.", "In our tests on five chlorides and bromides, the gap in r²SCAN with a U was up to 1.5 eV too narrow.", "r²SCAN+U+rVV10 can choose the wrong magnetic order, or give one to a crystal that really has none."], "caution": "Some of these results are doubtful; see the notes after them.", "values": {"exfoliation_energy_meV_per_Å2": 5.1, "exfoliation_energy_meV_per_atom": 15, "layer_band_gap_eV": 3.17, "layer_gap_is_direct": true, "layer_valence_top_at": "S", "layer_conduction_bottom_at": "S", "layer_band_gap_hse06_eV": 4.15, "layer_ionisation_energy_eV": 6.86, "layer_electron_affinity_eV": 3.69, "layer_magnetic_order": "antiferromagnetic", "layer_thickness_between_outermost_nuclei_Å": 9.06, "layer_strain_when_freed_percent": {"least": -0.2, "greatest": -0.1}, "layer_spacing_in_the_crystal_Å": 10.61, "shortest_contact_between_layers_Å": 3.87}, "structure": {"free_layer": {"layer_group_in_its_standard_setting": "p-3", "cell": {"a": 6.112, "b": 10.586, "gamma": 89.98}, "columns": ["element", "x", "y", "height_Å", "moment_within_its_sphere_μB"], "atoms": [["Ga", 0.0, 0.6667, -2.28, 0.0], ["Ga", 0.5, 0.1667, -2.28, 0.0], ["Ga", 0.0001, 0.3333, 2.28, 0.0], ["Ga", 0.5, 0.8333, 2.28, 0.0], ["V", 0.0, 0.0, 0.0, 2.49], ["V", 0.5, 0.5, 0.0, -2.49], ["Br", 0.4999, 0.1668, -4.532, 0.0], ["Br", 0.9999, 0.6668, -4.532, 0.0], ["Br", 0.0001, 0.3332, 4.532, 0.0], ["Br", 0.5001, 0.8332, 4.532, 0.0], ["Cl", 0.1691, 0.4968, -1.467, 0.0], ["Cl", 0.6691, 0.9968, -1.467, 0.0], ["Cl", 0.1606, 0.1671, -1.466, 0.0], ["Cl", 0.1703, 0.8362, -1.466, 0.0], ["Cl", 0.6606, 0.6671, -1.466, 0.0], ["Cl", 0.6703, 0.3362, -1.466, 0.0], ["Cl", 0.3297, 0.6638, 1.466, 0.0], ["Cl", 0.3394, 0.3329, 1.466, 0.0], ["Cl", 0.8297, 0.1638, 1.466, 0.0], ["Cl", 0.8394, 0.8329, 1.466, 0.0], ["Cl", 0.3309, 0.0032, 1.467, 0.0], ["Cl", 0.8309, 0.5032, 1.467, 0.0]], "relaxed_in": "r²SCAN+U+rVV10 (U = 1 eV on V)"}, "bulk_crystal": {"cell": {"a": 6.122, "c": 10.609}, "sites": [["Ga", "2d", "1/3", "2/3", 0.2138], ["V", "1a", 0, 0, 0], ["Br", "2d", "1/3", "2/3", 0.4258], ["Cl", "6g", -0.0066, 0.3275, 0.138]], "relaxed_in": "r²SCAN+U+rVV10 (U = 1 eV on V)", "starting_structure": "a calculated one from the Alexandria database"}}, "ground_state": {"method": "r²SCAN+U+rVV10", "program": "dft", "energy_above_hull_meV_per_atom": 41, "magnetic_order": "antiferromagnetic"}, "notes_on_the_results": {"notes": ["Where the edges lie is less sure than the gap, since other valleys may come close.", "In HSE06, by the DFT code, at the same positions and without spin–orbit coupling, the layer's gap is 4.15 eV. The crystal's gap in HSE06 is 4.13 eV.", "The cell given is the layer's magnetic one, with 2 times the area of its chemical cell."]}, "run_times": {"this_property": ["r²SCAN+U+rVV10 single point, 8 runs (22 atoms, spin-polarised): from 27 s (36 k-points) to 91 s (12 k-points, cell with vacuum) on 16 vCPUs (Intel Xeon), summing to 5.3 min.", "r²SCAN+U+rVV10 relaxation in a fixed cell, 5 runs (22 atoms, 12 k-points, spin-polarised, cell with vacuum): from 39 s (4 steps) to 55 s (5 steps) on 16 vCPUs (Intel Xeon), summing to 3.8 min.", "r²SCAN+U+rVV10 single point with band energies, 2 runs (22 atoms, 12 k-points, spin-polarised, cell with vacuum): 70 s (bands at 16 k-points) and 96 s (bands at 41 k-points) on 16 vCPUs (Intel Xeon).", "HSE06 single point with band energies, 2 runs (22 atoms, spin-polarised): 52 s (4 k-points, bands at 2 k-points, cell with vacuum) and 1.9 min (8 k-points, bands at 4 k-points) on 32 vCPUs (Intel Xeon).", "Together these used 4.7 vCPU-hours."]}}